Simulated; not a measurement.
{"formula": "C26H14Cl2N2O4", "space_group": "P-1", "property": "spin–orbit splittings at the band edges", "method": {"name": "r²SCAN with spin–orbit coupling", "program": "dft", "known_error": "In our tests on 11 semiconductors with no atom heavier than tellurium, r²SCAN's split-off energies were typically 5% under the measured ones (in Carrier and Wei, arXiv:cond-mat/0403409), while its gaps are usually too narrow, and its spin splittings have had only one test against measurement (Sakano et al., arXiv:1205.3005)."}, "notes": ["The bands, and so the gap, were made self-consistent with spin–orbit coupling, with no atom moved.", "The crystal has an inversion, which with time reversal keeps every level twofold, so no band's spins are split.", "Coordinates of k are in the reciprocal axes of the conventional cell."], "caution": "The crystal's structure or ground state is in some doubt; see the notes after the results.", "values": {"r²SCAN_gap_without_the_coupling_eV": 1.06, "r²SCAN_gap_with_the_coupling_eV": 1.06, "valence_top_at": "zone-boundary point k = (0.5, −0.5, 0)", "conduction_bottom_at": "near k = (0.25, 0.25, 0)", "valence_spin_splitting_meV": 0, "valence_spin_splitting_coefficient_α_eV_Å": 0, "conduction_spin_splitting_meV": 0, "conduction_spin_splitting_coefficient_α_eV_Å": 0}, "structure": {"cell": {"a": 6.956, "b": 8.623, "c": 8.666, "alpha": 98.02, "beta": 99.34, "gamma": 95.45}, "sites": [["C", "2i", 0.0038, 0.3819, 0.3623], ["C", "2i", 0.0932, 0.3605, 0.5148], ["C", "2i", 0.0996, 0.4691, 0.652], ["C", "2i", 0.1369, 0.7816, 0.1074], ["C", "2i", 0.1805, 0.8462, 0.265], ["C", "2i", 0.2984, 0.7703, 0.3717], ["C", "2i", 0.3223, 0.5741, 0.1525], ["C", "2i", 0.3545, 0.0669, 0.9089], ["C", "2i", 0.3462, 0.8318, 0.5342], ["C", "2i", 0.3707, 0.6314, 0.3114], ["C", "2i", 0.3894, 0.8837, 0.6745], ["C", "2i", 0.4095, 0.1227, 0.0689], ["C", "2i", 0.4437, 0.9425, 0.8375], ["H", "2i", 0.0478, 0.832, 0.0177], ["H", "2i", 0.1249, 0.9546, 0.3057], ["H", "2i", 0.173, 0.5979, 0.9339], ["H", "2i", 0.2443, 0.1193, 0.8366], ["H", "2i", 0.3361, 0.2144, 0.1256], ["H", "2i", 0.3736, 0.4692, 0.0976], ["H", "2i", 0.4653, 0.5711, 0.3883], ["O", "2i", 0.0016, 0.2903, 0.2382], ["O", "2i", 0.1813, 0.4534, 0.7879], ["N", "2i", 0.2075, 0.6488, 0.0549], ["Cl", "2i", 0.1921, 0.1857, 0.5335]], "relaxed_in": "r²SCAN+rVV10", "starting_structure": "a measured one from the Crystallography Open Database"}, "ground_state": {"method": "r²SCAN+rVV10", "program": "dft", "energy_above_hull_meV_per_atom": 372, "magnetic_order": "none"}, "notes_on_the_results": {"notes": ["Without the coupling, neither edge is a threefold level that lies clear of the other bands, so no split-off energy is given.", "The remaining notes are on the crystal's structure and ground state.", "Its volume ends 6% smaller and its cell's a ends 9% shorter than in the measured structure from which it began. The calculation leaves out thermal and zero-point expansion.", "In our tests on crystals of molecules, so narrow a gap in r²SCAN+rVV10 was typically 25 to 40% narrower than HSE06's, which may itself be too narrow."]}, "run_times": {"this_property": ["r²SCAN single point, 2 runs (48 atoms): 6 s (24 k-points) and 21 s (90 k-points) on 16 vCPUs (AMD EPYC).", "r²SCAN single point with band energies, 3 runs (48 atoms, 24 k-points): from 6 s (bands at 15 k-points) to 22 s (bands at 81 k-points) on 16 vCPUs (AMD EPYC), summing to 49 s.", "r²SCAN+SOC single point with band energies (48 atoms, 24 k-points, with a search for the band edges over many further k-points): 25 s on 16 vCPUs (AMD EPYC).", "Together these used 27 vCPU-minutes."]}}